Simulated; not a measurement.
{"material": "amorphous Si₇₄Y₁₅Ge₁₁ oxide", "nominal_atomic_percent": {"Ge": 3.76, "O": 65.81, "Si": 25.3, "Y": 5.13}, "how_its_cells_were_made": "The learned potential PET-MAD-S 1.6 cooled 6 melts of about 100 atoms (starting temperature 3900 to 4400 K) at 85 to 96 K/ps, with its pressure corrected to DFT's, to 45% of their starting temperature, and then to 300 K in a few ps. VASP, in r²SCAN+rVV10 without spin, then relaxed each glass's atoms and volume at 0 K. Springs kept the hot anions from pairing. So fast a quench leaves more disorder than a real glass has, and the composition may really crystallise or unmix.", "cell": "Number 5 of 6. One cell's values scatter about the glass's.", "atoms_in_the_cell": {"Ge": 4, "O": 67, "Si": 25, "Y": 6}, "structure": {"method": "A learned potential's quench, last relaxed in r²SCAN+rVV10 by our DFT code.", "cubic_cell_side_angstrom": 11.149, "positions_angstrom": {"Ge": [[9.22, 4.19, 9.41], [5.96, 4.79, 9.55], [9.33, 9.94, 3.14], [10.38, 5.69, 7.03]], "O": [[10.17, 4.77, 10.8], [3.75, 9.09, 4.96], [3.92, 3.41, 0.81], [5.89, 1.34, 10.91], [5.81, 3.09, 2.5], [5.05, 3.34, 9.73], [0.03, 7.21, 10.26], [9.59, 2.22, 5.07], [6.4, 8.25, 0.85], [6.13, 1.59, 7.19], [3.28, 1.56, 10.04], [2.32, 5.61, 1.49], [5.91, 5.43, 7.92], [1.66, 2.18, 1.84], [11.06, 10.48, 10.77], [3.99, 0.9, 1.15], [6.29, 8.77, 4.71], [8.11, 10.82, 2.08], [1.54, 2.64, 4.78], [1.76, 5.29, 9.75], [10.77, 6.53, 1.48], [8.36, 10.98, 8.57], [1.71, 7.56, 8.4], [10.88, 4.06, 2.24], [7.65, 4.35, 3.92], [10.13, 11.03, 4.28], [7.52, 4.01, 9.85], [5.15, 5.59, 1.89], [3.29, 6.93, 3.55], [0.97, 9.56, 6.95], [8.29, 2.26, 2.41], [4.17, 2.22, 5.51], [4.99, 9.72, 10.12], [9.35, 5.63, 8.43], [0.73, 2.35, 10.14], [9.49, 4.8, 5.85], [9.56, 6.03, 3.61], [4.59, 6.68, 5.84], [10.41, 0.85, 1.71], [1.38, 0.57, 8.45], [7.66, 6.62, 5.3], [10.74, 7.36, 6.72], [3.36, 5.48, 7.74], [5.36, 11.13, 5.02], [8.58, 6.89, 11.08], [4.88, 9.66, 2.66], [8.75, 8.61, 4.02], [3.04, 0.79, 3.59], [6.14, 9.98, 7.69], [0.74, 4.89, 7.3], [5.95, 6.19, 10.61], [1.02, 5.68, 3.75], [1.68, 10.76, 1.66], [8.16, 8.8, 6.65], [3.46, 4.25, 3.35], [2.75, 7.58, 10.86], [2.23, 0.47, 5.99], [4.71, 7.79, 8.21], [7.04, 8.24, 9.41], [10.67, 0.5, 6.79], [8.6, 1.2, 11.0], [2.33, 3.11, 8.2], [6.74, 2.05, 4.66], [2.04, 7.38, 5.83], [10.57, 9.43, 2.04], [9.33, 2.63, 8.71], [8.13, 0.07, 6.03]], "Si": [[0.15, 10.61, 1.17], [7.06, 7.41, 10.8], [1.63, 7.01, 9.92], [4.46, 2.13, 11.02], [7.14, 2.92, 3.4], [2.05, 4.7, 8.21], [5.61, 1.46, 5.68], [4.61, 4.12, 2.15], [10.84, 5.59, 2.79], [3.44, 7.53, 5.07], [5.07, 9.75, 4.27], [7.7, 10.24, 7.28], [8.78, 1.06, 1.41], [7.7, 8.23, 5.2], [8.54, 5.42, 4.69], [1.08, 11.14, 6.95], [2.76, 1.64, 4.96], [1.08, 7.97, 6.99], [9.54, 0.74, 5.59], [2.63, 0.89, 2.03], [1.97, 1.91, 9.21], [2.5, 5.54, 3.08], [10.12, 6.41, 0.02], [4.67, 6.37, 7.43], [5.65, 8.96, 8.88]], "Y": [[11.07, 2.3, 3.5], [4.26, 7.37, 1.26], [1.28, 3.87, 0.55], [5.75, 10.5, 0.84], [7.06, 1.76, 9.1], [10.25, 0.71, 9.39]]}}, "density": {"method": "The volume that VASP's r²SCAN+rVV10 gave after the learned potential's quench.", "known_error": "It was 4% from the measured density (root mean square) in 45 oxide glasses and dense films.", "g_per_cm3": 3.11}, "thermal_conductivity": {"method": "Calculated by the harmonic theory of Allen and Feldman, in r²SCAN+rVV10 without spin, by our plane-wave PAW DFT code. That relaxed the cell's atoms again at its volume, to 0.003 eV/Å, and found its force constants by perturbation theory, at 500 eV and Γ. They were interpolated to 4×4×4 wavevectors, with the long-ranged forces of the Born charges. A mode's diffusivity sums its couplings to the others by the heat flux, and we gave that sum's delta function a Gaussian's standard deviation of 1.4 meV, which is four spacings of the lower half of the modes. The modes have Bose–Einstein statistics, and the structure is frozen at every temperature. Anharmonicity, the long free paths of sound waves, any electrons' heat and a film's interfaces are left out.", "known_error": "It usually reads low, and it failed its check on films. For about 55 bulk oxide glasses at room temperature, it gave a median 0.8 of the measured value, and 0.65 to 1.1 for eight in ten. About a quarter of those were measured as diffusivities, which we multiplied by our own heat capacities. For 19 oxide and nitride films the median was 0.8 too, but that range was 0.5 to 1.6, and it predicted the changes between one laboratory's films no better than assuming none. In–Zn and In–Ga–Zn oxides read 0.45 to 0.75, and no oxide of Hf or Zr could be checked. Other temperatures are nearly unchecked, and the cold values can be much lower still, as Si₃N₄'s was at 100 K.", "at_300_k_w_per_m_k": 0.814, "along_x_y_and_z_at_300_k_w_per_m_k": [0.876, 0.741, 0.825], "by_temperature_w_per_m_k": {"100 K": 0.444, "150 K": 0.591, "200 K": 0.69, "250 K": 0.761, "300 K": 0.814, "400 K": 0.887, "500 K": 0.933, "600 K": 0.964}}, "dielectric_response": {"method": "Perturbation theory in r²SCAN+rVV10 by our DFT code, on a shifted 2×2×2 mesh, with the ions' part from the harmonic modes at Γ. One soft mode can dominate that part in a cell.", "known_error": "These weren't themselves checked against measurements. In 356 oxide cells both constants were a median 2% above those of a method in VASP, whose static constant erred by about 25% against measured oxides. That one was 1.6 to 1.8 times too high for five of nine films with much La or Zr, and only 0.4 to 0.6 of the four highest measured constants, those of Nb₂O₅, SrTa₂O₆, LaLuO₃ and a bismuth borate.", "electronic_dielectric_constant": 2.59, "static_dielectric_constant": 6.64, "mean_born_charges_e": {"Ge": 3.17, "O": -1.74, "Si": 3.3, "Y": 3.55}}, "run_times": ["r²SCAN+rVV10 relaxation, perturbation theory with a field and Allen–Feldman sums in our DFT code (102 atoms): 479 s on 16 vCPUs (AMD EPYC)."]}